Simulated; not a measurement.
{"formula": "Mg3Ag4Ge", "space_group": "I4/mmm", "property": "optical response and colour of a metal", "method": {"name": "r²SCAN", "program": "dft", "known_error": "In our tests on 21 metals, its reflectance near 633 nm missed the measured one by 4 percentage points in the median, but by 19 to 28 in copper, TiN and AuAl₂, and in an earlier test by 38 in VN."}, "notes": ["The spectrum is that of independent particles, without local fields or spin–orbit coupling. The free electrons' damping isn't calculated, but taken as 0.1 eV. The transitions between bands are smeared by 0.1 eV, and their lifetimes, which would smooth peaks and dips, are left out.", "A reflectance is a flat surface's at normal incidence, and the colour is that of its mirror reflection in daylight. They and ε are means over polarisations. The film is free-standing and has that mean ε, and the sunlight is AM1.5G. The sphere is far smaller than the wavelength, and a value for a range is a mean over photon energy. The dip is the lowest clear local minimum from 390 to 750 nm, and its place is only rough.", "r²SCAN puts the filled d bands of Ag too high, so any transitions from them begin too low, in a true metal by some tenths of an eV.", "The lowest plasmon is taken as the first energy at which ε₁ rises through zero with an ε₂ under 2, or under 5 if that zero is sharp. The strongest peak of energy loss can lie far higher. Over 8 eV ε₁ often grazes zero, so the plasmon can be many eV wide, and another zero could have counted. Its energy hasn't been tested against measurement."], "structure": {"cell": {"a": 4.426, "c": 14.512}, "sites": [["Mg", "2a", 0, 0, 0], ["Mg", "4e", 0, 0, 0.2498], ["Ag", "8g", 0, 0.5, 0.1252], ["Ge", "2b", 0, 0, 0.5]], "relaxed_in": "r²SCAN", "starting_structure": "a calculated one from the Alexandria database"}, "values": {"unscreened_plasma_energy_of_free_electrons_eV": 6.15, "least_unscreened_plasma_energy_over_polarisations_eV": 6.08, "polarisation_of_plasmon_and_onset": "none, as they are those of the mean ε", "lowest_plasmon_eV": 9.57, "interband_onset_eV": null, "reflectance_percent": {"450 nm": 68, "550 nm": 66, "633 nm": 66, "650 nm": 67}, "permittivity_at_633_nm": {"ε1": -11, "ε2": 22}, "dip_in_reflectance": {"wavelength_nm": 580, "reflectance_percent": 65}, "interband_ε2": {"0.5 eV": 63, "0.75 eV": 45, "1 eV": 29, "1.25 eV": 30, "1.5 eV": 30, "2 eV": 21, "3 eV": 11, "5 eV": 2.7}, "plasmonic_quality_−ε1/ε2_at_633_nm": 0.52, "colour_CIELAB": {"L*": 85, "a*": 0, "b*": -2, "C*": 2}, "sunlight_absorbed_by_an_opaque_piece_percent": 28, "daylight_through_a_10_nm_film_percent": 19, "width_of_hyperbolic_range_eV": 0.0, "absorption_of_a_small_sphere_in_water_um2_per_um3": {"400 to 700 nm": 13, "700 to 1350 nm": 3.9}, "mean_interband_ε2_from_800_to_2500_nm": 37}, "ground_state": {"method": "r²SCAN", "program": "dft", "energy_above_hull_meV_per_atom": 101, "magnetic_order": "none"}, "notes_on_the_results": {"notes": ["The free electrons' plasma energy is 6.15 eV (6.1 across c and 6.3 along c). With the transitions between bands, the lowest plasmon lies at 9.57 eV, where the mean ε₁ rises through zero and ε₂, with the free electrons' part, is 1.3.", "The mean ε₂ of the transitions between bands is already over 1 at 0.3 eV, the lowest energy that is looked at, so no onset is given. A clear window, in which it stays under 1 just above the plasmon, is looked for only where the plasmon lies under 5 eV.", "The absorption of a small sphere of it in water has no strong, clear peak between 0.5 and 5 eV, but rises to 202 μm² per μm³ by 5 eV. The sphere's plasmon needs ε₁ near −3.5 and a small ε₂."]}, "run_times": {"this_property": ["r²SCAN single point with independent-particle optics (8 atoms, 400 k-points, 200-point k-mesh for the optics, 104 bands, k·p interpolation between the k-points): 50 s on 4 vCPUs (AMD EPYC)."]}}